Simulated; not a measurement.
{"formula": "Sr2TeF2", "space_group": "I4/mmm", "property": "point defect", "of": {"defect": "Ni on Sr's site"}, "method": {"name": "r²SCAN supercell at one k-point, searched from several starting structures in PBEsol, corrected for its size, and set against HSE06's band edges", "program": "VASP 6.6.1, with our DFT code for the band edges and the permittivity, and pydefect 0.10.1 for the correction", "known_error": "Twenty-nine levels of Ti to Cu, nearly all in tetrahedral semiconductors, were 0.2 eV from measured ones on average, but both in gaps of over 3.5 eV were 0.8 too high; formation energies were 0.5 eV off for Schottky and Frenkel pairs, nearly all in halides, and a like calculation of neutral oxygen vacancies was 0.8 eV off."}, "notes": ["Charges from +2 to −4 were calculated, in a supercell of 60 atoms whose images lie 11.8 Å apart. There, at one mean-value k-point, away from Γ, VASP relaxed 30 defect structures with PBEsol, and then, with r²SCAN, the best at each charge that the defect held. A relaxation stops, often at its first step in the second functional, once it is predicted to gain under 4 meV more in the first or 8 meV in the second, and that gain is counted. One that runs out of steps may have up to 50 meV left. The size correction (after Kumagai and Oba) uses a static permittivity of 10.7 to 11.8 by axis.", "The band edges are HSE06's, by our DFT code, 3.1 eV apart. Aligned by the mean electrostatic potential, HSE06's valence-band top lies 0.26 eV below r²SCAN's, and its conduction-band bottom 0.06 eV above r²SCAN's, whose gap is 2.81 eV with the supercell's settings. These values leave out spin–orbit coupling, which narrows the ground state's gap by 0.04 eV. Unless it is said below, a deep level stays put while those edges move, so its depth changes by that edge's shift.", "The remaining notes are on the crystal's structure and ground state.", "The gap in r²SCAN is typically 20 to 30% too narrow, by our tests."], "caution": "Some of these results are doubtful; see the notes after them.", "structure": {"cell": {"a": 4.161, "c": 13.18}, "sites": [["Sr", "4e", 0, 0, 0.3534], ["Te", "2a", 0, 0, 0], ["F", "4d", 0, 0.5, 0.25]], "relaxed_in": "r²SCAN", "starting_structure": "a calculated one, made by putting other elements into a structure from the Materials Project or the Crystallography Open Database and relaxing it with the learned potential PET-OMat"}, "values": {"stable_charges": null, "transition_levels": null, "formation_energy_with_fermi_level_at_valence_band_top_eV": null, "formation_energy_with_fermi_level_in_mid_gap_eV": null}, "ground_state": {"method": "r²SCAN", "program": "our DFT code", "energy_above_hull_meV_per_atom": 16, "magnetic_order": "none"}, "notes_on_the_results": {"notes": ["The defect's levels aren't settled, since at a charge of +2 and −2 a run didn't finish or didn't settle.", "The study goes on without counting those runs of the defect, so none of the numbers below is settled. As the Fermi level rises through the gap, the defect's charge goes from +1 to 0, then −1, then −2. (+1/0) lies 0.46 eV above the valence-band top and 2.66 eV below the conduction-band bottom: its hole traps itself on a pair of Te that were 3.69 Å apart, though it is at the point of spreading. That comes from the closed shell's own orbital, counted from the band edge, which avoids the self-interaction that spreads such a carrier. This level moves with that edge, so HSE06's shift is no part of its depth. In our tests a carrier that spreads this far over its neighbours came out 0.2 to 0.3 eV too deep in a cell of the usual size. This study doesn't try the perfect crystal, which may trap a hole as deeply by itself. (0/−1) lies 1.13 eV above the valence-band top and 1.99 eV below the conduction-band bottom. (−1/−2) lies 1.61 eV above the valence-band top and 1.51 eV below the conduction-band bottom.", "At a charge of 0, it has 4 Te at 2.63 Å and 1 Sr at 2.72 Å, where Sr had 4 F at 2.49 Å and 4 Te at 3.52 Å (of which 4 F are now 3.88 Å away), and lies 1.6 Å off the site. At a charge of −1, with one unpaired electron and 91% of the atoms' spin on one Ni, it has 2 Te at 2.45 Å and 1 F at 2.57 Å, where Sr had 4 F at 2.49 Å and 4 Te at 3.52 Å (of which 2 Te are now 4.28 Å away and 3 F are now 3.68 to 4.51 Å away), and lies 1.8 Å off the site. At a charge of −2, it has 2 Te at 2.35 Å and 1 Sr at 2.81 Å, where Sr had 4 F at 2.49 Å and 4 Te at 3.52 Å (of which 2 Te are now 4.70 Å away and 4 F are now 3.35 to 5.45 Å away), and lies 2.7 Å off the site. At a charge of +1 the defect has the trapped hole. It is shared by two Te, which close from 3.69 to 3.36 Å and hold 27% of its orbital each.", "Formation energy, not settled: 1.76 eV with the Fermi level in mid-gap (1.73 eV at the valence-band top and −1.32 eV at the conduction-band bottom), under the conditions of growth that favour the defect most, with chemical potentials, counted from the elements at 0 K, of −0.02 eV for Ni and −3.71 eV for Sr, in equilibrium with solid SrTe from the Materials Project, solid Ni₃Te₄ (structure by analogy) and solid Ni₃Te₂ (structure by analogy). Where the energy is below zero, the defect would form until it had moved the Fermi level. These energies put the crystal 16 meV per atom above its competing phases of other formulas, which is within the functional's error, so it is taken as level with them, which narrows the chemical potentials' range or fixes them.", "At a charge of −2 the defect can capture a hole from the valence-band top, which frees 1.61 eV. Its luminescence isn't settled, since its levels aren't, so these numbers are only for information. The atoms then move, by 8.1 amu^½ Å in mass-weighted distance, and give 0.70 eV to phonons, so the emission peaks at 0.91 eV. Of that relaxation, 0.28 eV is the correction for the cell's size, mostly for the ions' polarisation beyond it. The motion and its forces are only those within the cell. By the forces that set off that motion, the phonons' mean energy is 15 meV, and so the Huang–Rhys factor is 46. That makes the band 0.24 eV wide at half its height in the cold, and 0.45 eV at 300 K. The two states' parabolas cross 0.30 eV up, which is the classical barrier to capture without light. Any error in HSE06's gap passes into these energies.", "At a charge of +2 and −2 at least one starting structure didn't settle, or rearranged the whole cell, and is left out. Where Ni has a partly filled d or f shell, its levels are less sure, since r²SCAN misplaces such a shell.", "These further numbers aren't settled. A state at a charge of +2 isn't counted, since this method can't put a further, loosely held hole on the same footing as the trapped first one. If it is counted, then by r²SCAN's own states, at +2, +1, 0, −1 and −2, without the trapped one, (+2/0) lies 0.01 eV above the valence-band top.", "At a charge of −2 it has moved so far that it is really an interstitial beside a vacancy. An electron that might trap itself beside it wasn't sought. Only the nearest neighbours are listed, so longer bonds may be left out."]}, "run_times": {"this_property": ["Our DFT code, r²SCAN single point (5 atoms, 72 k-points): 5 s on 4 vCPUs (Intel Xeon).", "Our DFT code, HSE06 single point (5 atoms, 72 k-points): 7 s on 16 vCPUs (AMD EPYC).", "Our DFT code, r²SCAN single point with band energies (5 atoms, 147 k-points, bands at 4 k-points): 6 s on 4 vCPUs (Intel Xeon).", "Our DFT code, r²SCAN DFPT Γ-point phonons, permittivity and Born charges with their ground state (5 atoms, 72 k-points, 243-point k-mesh for the density and further k-points of its own for the field's response): 68 s on 4 vCPUs (Intel Xeon).", "pydefect, finite-size charge corrections, 36 runs: 2 to 5 s each on 4 vCPUs, summing to 88 s.", "Its runs, timed or not, include those on the perfect crystal, and any on an element, but not those behind its hull of competing phases."]}}